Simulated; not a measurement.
{"material": "amorphous B₀.₈Nb₀.₂O₁.₇ on Si", "family": "amorphous insulators on silicon, germanium and other cubic channels", "design": {"channel": "Si", "host": "B", "guest": "Nb", "share": 0.2, "nitrogen": 0}, "what": "one periodic stack of amorphous B₀.₈Nb₀.₂O₁.₇ and Si(001), with two interfaces", "formula": "Nb10B40O101Si88", "method": "A stack is periodic, with two abrupt interfaces on Si(001), and has no native oxide, interlayer, hydrogen or fixed charge. The insulator has just enough extra anions to take the electrons of the faces' cut bonds. The insulator was melted and quenched between the faces by the learned potential PET-MAD, with every mass set to 25 u, under restraints that keep the channel whole, its back bonds free of anions, the anions apart and the film unpolarised. Then r²SCAN relaxed it for up to about eight steps at one k-point, with the channel's inner planes held, and lined up the two sides by the potentials at their atoms. The insulator's edges are medians over 6 cells of the glass alone, which PET-MAD quenched and r²SCAN relaxed. They are from PBE0 with 1/ε∞ of exact exchange, in one snapshot of PET-MAD's zero-point and 300 K vibrations. The channel's edges are HSE06's at r²SCAN's lattice, with the valence edge raised as spin–orbit coupling raises r²SCAN's. The code is our DFT code, but for the channel's lattice and spin–orbit shift and the glass's ε∞, which are VASP's.", "check_against_measurements": {"summary": "This method failed its check, against internal photoemission from one group on 12 channels and photoemission from seven groups on silicon. Between channels, a change in the insulator's conduction edge over the channel's valence edge was 0.68 eV off (root mean square), where 0.5 was allowed and predicting no change gives 0.70. A change of insulator was 0.69 eV off for electrons, against 0.64, and 0.87 for holes, against 0.92. Without silica, both were about twice as far off as predicting no change. Against internal photoemission, the conduction edges of insulators other than silica lay 0.5 eV too low on silicon, on average, and 0.5 eV too high on germanium. Barriers for holes were 0.7 eV too high on average, and Al₂O₃'s and HfO₂'s on silicon 0.9 to 2.3 eV too high. Nine of the alloy channels weren't compared, SiGe among them. The channel's gap, which the barrier for electrons subtracts, is unchecked, as are the density, the permittivity and the bonds.", "properties": {}}, "caveats": ["The potential feels no long-range field, and it sets where the ions near the interface end up, and so the interface's dipole. Melting eight pairs again in r²SCAN moved their mean barriers by up to 0.7 eV, and the standard errors leave that out.", "A stack has a gap if r²SCAN gives it over 0.3 eV at its one k-point. The others are averaged in, and the mean is unsound if they are the majority.", "By our own rule, a cell is partly crystallised if its cations' strongest Bragg peak is over half a perfect crystal's. Glassy ones have 0.15 to 0.4 of it, and some lie between.", "The hybrid's gaps of these glasses can miss those of real films by about 2 eV either way. Silica's is 9.9 eV against a measured 8.9 (Afanas'ev and Stesmans, 2000)."], "this_stack": {"electron_barrier_ev": 1.624, "hole_barrier_ev": 4.667, "r2scan_gap_at_one_k_point_ev": 0.91}, "mean_of_all_stacks": {"electron_barrier_ev": null, "hole_barrier_ev": null, "percent_with_a_gap": 30.0}, "partly_crystallised": false, "strongest_bragg_peak_of_the_cations": 0.134, "mean_atom_of_the_channel_faces": {"bonds_to_insulator_anions": 2.0, "bonds_to_insulator_cations": 0.0, "bonds_along_the_face": 0.0, "share_with_under_four_bonds": 0.0}, "largest_force_left_ev_angstrom": 0.145, "quench_ps": 13.8, "structure_from_learned_potential": {"lattice_angstrom": [[10.88, 0.0, 0.0], [0.0, 10.88, 0.0], [0.0, 0.0, 37.927]], "sites_fractional": [["Si", 0.9743, 0.9694, 0.3597], ["Si", 0.2467, 0.2692, 0.3541], ["Si", 0.0288, 0.527, 0.3557], ["Si", 0.2391, 0.726, 0.3576], ["Si", 0.5316, 0.0282, 0.3597], ["Si", 0.7485, 0.2216, 0.3561], ["Si", 0.4665, 0.4575, 0.3589], ["Si", 0.7659, 0.763, 0.3537], ["Si", 0.1243, 0.3847, 0.3176], ["Si", 0.3738, 0.1237, 0.3251], ["Si", 0.1294, 0.8739, 0.3249], ["Si", 0.3786, 0.616, 0.3231], ["Si", 0.626, 0.3664, 0.3245], ["Si", 0.8806, 0.1131, 0.3204], ["Si", 0.6217, 0.8776, 0.3223], ["Si", 0.8767, 0.6217, 0.321], ["Si", 0.9989, 0.2489, 0.2863], ["Si", 0.2506, 0.9996, 0.2883], ["Si", 0.003, 0.752, 0.287], ["Si", 0.2541, 0.5045, 0.2845], ["Si", 0.4982, 0.2473, 0.2874], ["Si", 0.7486, 0.9966, 0.2855], ["Si", 0.4985, 0.7484, 0.2877], ["Si", 0.7467, 0.4957, 0.2876], ["Si", 0.125, 0.125, 0.251], ["Si", 0.375, 0.375, 0.251], ["Si", 0.125, 0.625, 0.251], ["Si", 0.375, 0.875, 0.251], ["Si", 0.625, 0.125, 0.251], ["Si", 0.875, 0.375, 0.251], ["Si", 0.625, 0.625, 0.251], ["Si", 0.875, 0.875, 0.251], ["Si", 0.0, 0.0, 0.2151], ["Si", 0.25, 0.25, 0.2151], ["Si", 0.0, 0.5, 0.2151], ["Si", 0.25, 0.75, 0.2151], ["Si", 0.5, 0.0, 0.2151], ["Si", 0.75, 0.25, 0.2151], ["Si", 0.5, 0.5, 0.2151], ["Si", 0.75, 0.75, 0.2151], ["Si", 0.125, 0.375, 0.1793], ["Si", 0.375, 0.125, 0.1793], ["Si", 0.125, 0.875, 0.1793], ["Si", 0.375, 0.625, 0.1793], ["Si", 0.625, 0.375, 0.1793], ["Si", 0.875, 0.125, 0.1793], ["Si", 0.625, 0.875, 0.1793], ["Si", 0.875, 0.625, 0.1793], ["Si", 0.0, 0.25, 0.1434], ["Si", 0.25, 0.0, 0.1434], ["Si", 0.0, 0.75, 0.1434], ["Si", 0.25, 0.5, 0.1434], ["Si", 0.5, 0.25, 0.1434], ["Si", 0.75, 0.0, 0.1434], ["Si", 0.5, 0.75, 0.1434], ["Si", 0.75, 0.5, 0.1434], ["Si", 0.125, 0.125, 0.1076], ["Si", 0.375, 0.375, 0.1076], ["Si", 0.125, 0.625, 0.1076], ["Si", 0.375, 0.875, 0.1076], ["Si", 0.625, 0.125, 0.1076], ["Si", 0.875, 0.375, 0.1076], ["Si", 0.625, 0.625, 0.1076], ["Si", 0.875, 0.875, 0.1076], ["Si", 0.9991, 0.9976, 0.0712], ["Si", 0.2548, 0.2504, 0.0725], ["Si", 0.9996, 0.498, 0.0717], ["Si", 0.2506, 0.7514, 0.0705], ["Si", 0.5055, 0.9932, 0.0707], ["Si", 0.7479, 0.2557, 0.0724], ["Si", 0.4958, 0.5001, 0.0714], ["Si", 0.7521, 0.7518, 0.0702], ["Si", 0.1339, 0.3789, 0.0374], ["Si", 0.3787, 0.1227, 0.0373], ["Si", 0.1219, 0.872, 0.0334], ["Si", 0.3797, 0.6293, 0.0343], ["Si", 0.617, 0.3722, 0.0355], ["Si", 0.8782, 0.1353, 0.0383], ["Si", 0.6318, 0.8746, 0.0314], ["Si", 0.8751, 0.6204, 0.0348], ["Si", 0.0331, 0.2314, 0.0037], ["Si", 0.2349, 0.0214, 0.0021], ["Si", 0.0201, 0.7202, 0.9976], ["Si", 0.2337, 0.5222, 0.9999], ["Si", 0.5171, 0.2234, 0.999], ["Si", 0.7398, 0.0368, 0.0009], ["Si", 0.5233, 0.7263, 0.9955], ["Si", 0.724, 0.5136, 0.0013], ["Nb", 0.3471, 0.3449, 0.9281], ["B", 0.7759, 0.9525, 0.6147], ["O", 0.0688, 0.6608, 0.4642], ["O", 0.6101, 0.0553, 0.6745], ["O", 0.5655, 0.9321, 0.8366], ["O", 0.524, 0.6758, 0.8535], ["O", 0.0459, 0.3796, 0.5488], ["B", 0.7867, 0.1722, 0.7197], ["O", 0.4789, 0.9701, 0.3954], ["O", 0.5539, 0.6916, 0.45], ["O", 0.0156, 0.5941, 0.8351], ["O", 0.0682, 0.3591, 0.6255], ["B", 0.7477, 0.4938, 0.5487], ["O", 0.9955, 0.2962, 0.9668], ["O", 0.5549, 0.8712, 0.5072], ["B", 0.3324, 0.1371, 0.5935], ["B", 0.9268, 0.6681, 0.851], ["O", 0.8123, 0.6818, 0.8368], ["O", 0.9509, 0.1193, 0.82], ["B", 0.816, 0.1615, 0.5926], ["B", 0.9249, 0.6136, 0.5719], ["B", 0.6518, 0.3225, 0.5783], ["O", 0.7818, 0.437, 0.9674], ["O", 0.0954, 0.2053, 0.4915], ["O", 0.3562, 0.8897, 0.5313], ["B", 0.8192, 0.0366, 0.4804], ["B", 0.9344, 0.946, 0.4295], ["O", 0.9604, 0.8296, 0.4412], ["O", 0.888, 0.3997, 0.9128], ["O", 0.9523, 0.7247, 0.883], ["O", 0.0006, 0.8346, 0.642], ["B", 0.7298, 0.7861, 0.7744], ["B", 0.3639, 0.0134, 0.5388], ["B", 0.4918, 0.4021, 0.5037], ["O", 0.4802, 0.1382, 0.8385], ["O", 0.6396, 0.1276, 0.3698], ["O", 0.3138, 0.7721, 0.3925], ["O", 0.6843, 0.0999, 0.8186], ["Nb", 0.0692, 0.2721, 0.5882], ["O", 0.9404, 0.1519, 0.5914], ["B", 0.9424, 0.0113, 0.7184], ["O", 0.7252, 0.9022, 0.6444], ["O", 0.8686, 0.8641, 0.3647], ["O", 0.7781, 0.5822, 0.9217], ["O", 0.995, 0.0051, 0.4016], ["B", 0.4121, 0.2286, 0.8536], ["B", 0.7859, 0.8001, 0.7124], ["O", 0.9539, 0.754, 0.9595], ["O", 0.477, 0.2798, 0.5123], ["O", 0.857, 0.8816, 0.5964], ["O", 0.7426, 0.068, 0.604], ["O", 0.5507, 0.9454, 0.9123], ["O", 0.2344, 0.6125, 0.8446], ["Nb", 0.3876, 0.9124, 0.9257], ["B", 0.3748, 0.6059, 0.504], ["O", 0.4572, 0.7719, 0.961], ["O", 0.2992, 0.2709, 0.4786], ["B", 0.5054, 0.2308, 0.6222], ["Nb", 0.656, 0.781, 0.8377], ["O", 0.8748, 0.1045, 0.7026], ["O", 0.5252, 0.5035, 0.396], ["O", 0.3809, 0.0459, 0.573], ["B", 0.9768, 0.1858, 0.4815], ["O", 0.7695, 0.8853, 0.7957], ["O", 0.9453, 0.1138, 0.9214], ["O", 0.4163, 0.2551, 0.8889], ["O", 0.5447, 0.2751, 0.5904], ["O", 0.961, 0.6907, 0.5977], ["O", 0.7263, 0.8326, 0.8837], ["O", 0.3071, 0.0019, 0.896], ["O", 0.1279, 0.631, 0.3684], ["O", 0.4513, 0.2686, 0.962], ["O", 0.9277, 0.2424, 0.452], ["O", 0.6968, 0.8879, 0.7056], ["B", 0.4787, 0.9413, 0.4307], ["B", 0.5758, 0.0586, 0.8325], ["B", 0.6772, 0.9198, 0.9135], ["O", 0.8138, 0.5543, 0.5735], ["B", 0.6273, 0.18, 0.6756], ["O", 0.713, 0.6985, 0.3893], ["O", 0.3379, 0.3078, 0.8335], ["O", 0.1728, 0.8305, 0.4367], ["O", 0.6275, 0.1281, 0.9875], ["B", 0.1308, 0.5444, 0.8352], ["O", 0.1394, 0.3328, 0.4419], ["O", 0.3543, 0.3626, 0.3697], ["O", 0.3289, 0.7573, 0.9017], ["O", 0.1255, 0.4966, 0.502], ["O", 0.5728, 0.2546, 0.6518], ["O", 0.7661, 0.2714, 0.5821], ["O", 0.1316, 0.1246, 0.9913], ["B", 0.9364, 0.8, 0.6126], ["Nb", 0.8278, 0.0602, 0.7908], ["O", 0.2218, 0.1863, 0.5843], ["O", 0.1276, 0.6209, 0.9871], ["O", 0.1856, 0.2934, 0.9181], ["O", 0.15, 0.4261, 0.8246], ["O", 0.752, 0.0288, 0.9103], ["O", 0.4447, 0.6932, 0.5193], ["O", 0.3782, 0.8822, 0.4437], ["B", 0.037, 0.1958, 0.8353], ["O", 0.7008, 0.2329, 0.7006], ["B", 0.3748, 0.2151, 0.5027], ["O", 0.779, 0.5032, 0.5136], ["O", 0.9903, 0.4606, 0.3931], ["O", 0.7562, 0.5118, 0.4519], ["B", 0.6111, 0.949, 0.4849], ["O", 0.1311, 0.2253, 0.3801], ["O", 0.3944, 0.1735, 0.6231], ["O", 0.7816, 0.1754, 0.756], ["O", 0.3911, 0.4928, 0.9016], ["O", 0.9058, 0.1028, 0.4988], ["O", 0.4003, 0.4841, 0.5091], ["O", 0.009, 0.9372, 0.6967], ["O", 0.1481, 0.2125, 0.8194], ["O", 0.5933, 0.4343, 0.4837], ["O", 0.7868, 0.7485, 0.7448], ["B", 0.2154, 0.3172, 0.8265], ["Nb", 0.0057, 0.2992, 0.4102], ["B", 0.7101, 0.4794, 0.4847], ["B", 0.2891, 0.8247, 0.4248], ["O", 0.8494, 0.2624, 0.3855], ["B", 0.4479, 0.8189, 0.5181], ["Nb", 0.008, 0.271, 0.9166], ["O", 0.3548, 0.0956, 0.5118], ["O", 0.6462, 0.4267, 0.558], ["O", 0.8733, 0.7676, 0.6886], ["O", 0.2875, 0.4545, 0.965], ["B", 0.1779, 0.2725, 0.4717], ["B", 0.0567, 0.4902, 0.5321], ["O", 0.5736, 0.9776, 0.4513], ["B", 0.8161, 0.4687, 0.9344], ["Nb", 0.372, 0.632, 0.8742], ["O", 0.8382, 0.0233, 0.9683], ["O", 0.7161, 0.003, 0.4972], ["Nb", 0.8392, 0.7409, 0.9219], ["O", 0.0115, 0.2526, 0.8662], ["O", 0.8416, 0.0069, 0.4456], ["O", 0.6336, 0.7265, 0.7893], ["Nb", 0.6382, 0.5966, 0.4237], ["O", 0.2756, 0.6408, 0.4833], ["O", 0.3079, 0.9751, 0.9677], ["O", 0.7185, 0.84, 0.9428], ["B", 0.962, 0.8458, 0.6757], ["B", 0.678, 0.9511, 0.6746], ["O", 0.9324, 0.9928, 0.7537], ["B", 0.8399, 0.0558, 0.9336], ["O", 0.0059, 0.5951, 0.5448], ["B", 0.1572, 0.6001, 0.4834], ["B", 0.0701, 0.7713, 0.4474], ["O", 0.627, 0.6176, 0.9872]]}, "structure_after_r2scan": {"lattice_angstrom": [[10.88, 0.0, 0.0], [0.0, 10.88, 0.0], [0.0, 0.0, 37.927]], "sites_fractional": [["Si", 0.9687, 0.9801, 0.3592], ["Si", 0.2497, 0.2716, 0.3538], ["Si", 0.031, 0.5275, 0.3564], ["Si", 0.2346, 0.7311, 0.3585], ["Si", 0.5327, 0.0307, 0.3582], ["Si", 0.7448, 0.2252, 0.356], ["Si", 0.4637, 0.4625, 0.3597], ["Si", 0.7667, 0.7686, 0.355], ["Si", 0.1259, 0.3868, 0.3178], ["Si", 0.3749, 0.1265, 0.3247], ["Si", 0.1264, 0.8795, 0.3259], ["Si", 0.376, 0.6211, 0.3242], ["Si", 0.6234, 0.3719, 0.3254], ["Si", 0.8764, 0.1195, 0.3197], ["Si", 0.6232, 0.879, 0.3221], ["Si", 0.876, 0.6234, 0.3229], ["Si", 0.0004, 0.2512, 0.286], ["Si", 0.251, 0.0007, 0.2882], ["Si", 0.0023, 0.7526, 0.2877], ["Si", 0.2554, 0.5068, 0.2846], ["Si", 0.4998, 0.2498, 0.2874], ["Si", 0.7493, 0.9972, 0.285], ["Si", 0.4989, 0.749, 0.2877], ["Si", 0.7475, 0.4979, 0.288], ["Si", 0.125, 0.125, 0.251], ["Si", 0.375, 0.375, 0.251], ["Si", 0.125, 0.625, 0.251], ["Si", 0.375, 0.875, 0.251], ["Si", 0.625, 0.125, 0.251], ["Si", 0.875, 0.375, 0.251], ["Si", 0.625, 0.625, 0.251], ["Si", 0.875, 0.875, 0.251], ["Si", 0.0, 0.0, 0.2151], ["Si", 0.25, 0.25, 0.2151], ["Si", 0.0, 0.5, 0.2151], ["Si", 0.25, 0.75, 0.2151], ["Si", 0.5, 0.0, 0.2151], ["Si", 0.75, 0.25, 0.2151], ["Si", 0.5, 0.5, 0.2151], ["Si", 0.75, 0.75, 0.2151], ["Si", 0.125, 0.375, 0.1793], ["Si", 0.375, 0.125, 0.1793], ["Si", 0.125, 0.875, 0.1793], ["Si", 0.375, 0.625, 0.1793], ["Si", 0.625, 0.375, 0.1793], ["Si", 0.875, 0.125, 0.1793], ["Si", 0.625, 0.875, 0.1793], ["Si", 0.875, 0.625, 0.1793], ["Si", 0.0, 0.25, 0.1434], ["Si", 0.25, 0.0, 0.1434], ["Si", 0.0, 0.75, 0.1434], ["Si", 0.25, 0.5, 0.1434], ["Si", 0.5, 0.25, 0.1434], ["Si", 0.75, 0.0, 0.1434], ["Si", 0.5, 0.75, 0.1434], ["Si", 0.75, 0.5, 0.1434], ["Si", 0.125, 0.125, 0.1076], ["Si", 0.375, 0.375, 0.1076], ["Si", 0.125, 0.625, 0.1076], ["Si", 0.375, 0.875, 0.1076], ["Si", 0.625, 0.125, 0.1076], ["Si", 0.875, 0.375, 0.1076], ["Si", 0.625, 0.625, 0.1076], ["Si", 0.875, 0.875, 0.1076], ["Si", 0.0002, 0.9964, 0.0713], ["Si", 0.2534, 0.2509, 0.0727], ["Si", 0.9984, 0.4988, 0.0721], ["Si", 0.2489, 0.7514, 0.0705], ["Si", 0.5044, 0.9939, 0.0714], ["Si", 0.748, 0.2549, 0.0728], ["Si", 0.495, 0.4999, 0.072], ["Si", 0.7517, 0.7514, 0.0708], ["Si", 0.1293, 0.3771, 0.0377], ["Si", 0.3757, 0.1211, 0.0381], ["Si", 0.1209, 0.8711, 0.0325], ["Si", 0.3751, 0.6253, 0.0351], ["Si", 0.6153, 0.371, 0.0364], ["Si", 0.8759, 0.1318, 0.0391], ["Si", 0.6291, 0.8729, 0.0328], ["Si", 0.872, 0.6192, 0.0352], ["Si", 0.0277, 0.229, 0.0048], ["Si", 0.2341, 0.0226, 0.0018], ["Si", 0.0161, 0.7174, 0.9983], ["Si", 0.2285, 0.5188, 0.0006], ["Si", 0.5152, 0.2211, 0.001], ["Si", 0.7353, 0.0333, 0.0029], ["Si", 0.519, 0.7259, 0.9986], ["Si", 0.7189, 0.5141, 0.0025], ["Nb", 0.3376, 0.3324, 0.9304], ["B", 0.7346, 0.014, 0.6107], ["O", 0.0525, 0.6855, 0.459], ["O", 0.5847, 0.1417, 0.6684], ["O", 0.5475, 0.9133, 0.8368], ["O", 0.5235, 0.656, 0.8537], ["O", 0.01, 0.4201, 0.5472], ["B", 0.7234, 0.2318, 0.7311], ["O", 0.4776, 0.9674, 0.3933], ["O", 0.52, 0.7241, 0.4457], ["O", 0.0088, 0.5883, 0.8363], ["O", 0.0378, 0.4255, 0.623], ["B", 0.7343, 0.5755, 0.5576], ["O", 0.9816, 0.2913, 0.9681], ["O", 0.5254, 0.9151, 0.5062], ["B", 0.3063, 0.2152, 0.5988], ["B", 0.9204, 0.6641, 0.8512], ["O", 0.8062, 0.6775, 0.836], ["O", 0.9266, 0.1187, 0.8197], ["B", 0.7821, 0.223, 0.5931], ["B", 0.9313, 0.6863, 0.5706], ["B", 0.6344, 0.4069, 0.589], ["O", 0.7743, 0.4363, 0.9684], ["O", 0.0865, 0.2219, 0.494], ["O", 0.3662, 0.9465, 0.5476], ["B", 0.8019, 0.0628, 0.4797], ["B", 0.9145, 0.972, 0.4281], ["O", 0.9412, 0.8555, 0.4395], ["O", 0.8803, 0.3967, 0.914], ["O", 0.9432, 0.7216, 0.8829], ["O", 0.9623, 0.9097, 0.6392], ["B", 0.698, 0.809, 0.771], ["B", 0.3626, 0.0716, 0.5506], ["B", 0.4493, 0.4617, 0.5182], ["O", 0.4504, 0.1128, 0.8413], ["O", 0.6381, 0.1299, 0.3706], ["O", 0.3015, 0.7817, 0.3944], ["O", 0.6604, 0.0922, 0.8256], ["Nb", 0.0366, 0.325, 0.5887], ["O", 0.906, 0.2075, 0.5951], ["B", 0.8859, 0.094, 0.7161], ["O", 0.6881, 0.9733, 0.6421], ["O", 0.868, 0.8713, 0.3665], ["O", 0.7725, 0.5807, 0.9227], ["O", 0.9767, 0.0323, 0.4009], ["B", 0.388, 0.2051, 0.8574], ["B", 0.7444, 0.8788, 0.7092], ["O", 0.947, 0.7498, 0.96], ["O", 0.4383, 0.3406, 0.5288], ["O", 0.8137, 0.9379, 0.5934], ["O", 0.7029, 0.1278, 0.5983], ["O", 0.5413, 0.9416, 0.9112], ["O", 0.227, 0.5988, 0.8487], ["Nb", 0.3823, 0.9, 0.9271], ["B", 0.3358, 0.6607, 0.5126], ["O", 0.4492, 0.7775, 0.9651], ["O", 0.2845, 0.3112, 0.4869], ["B", 0.4661, 0.3253, 0.6325], ["Nb", 0.6484, 0.7676, 0.8376], ["O", 0.8209, 0.2007, 0.7099], ["O", 0.5193, 0.5143, 0.3969], ["O", 0.3707, 0.1219, 0.5836], ["B", 0.9706, 0.1999, 0.4818], ["O", 0.7512, 0.8967, 0.7937], ["O", 0.9392, 0.1051, 0.9234], ["O", 0.3958, 0.2266, 0.8928], ["O", 0.5299, 0.3678, 0.6044], ["O", 0.9685, 0.7866, 0.5888], ["O", 0.7154, 0.8271, 0.8829], ["O", 0.2881, 0.9576, 0.8943], ["O", 0.127, 0.6332, 0.3701], ["O", 0.4486, 0.2669, 0.9639], ["O", 0.9268, 0.2537, 0.4517], ["O", 0.6657, 0.9778, 0.7034], ["B", 0.4641, 0.9615, 0.4289], ["B", 0.5507, 0.0403, 0.8359], ["B", 0.6673, 0.9137, 0.9129], ["O", 0.8186, 0.6347, 0.5778], ["B", 0.5726, 0.2548, 0.6842], ["O", 0.712, 0.7115, 0.3916], ["O", 0.3169, 0.2895, 0.8382], ["O", 0.1535, 0.8618, 0.434], ["O", 0.625, 0.1261, 0.9891], ["B", 0.1228, 0.5356, 0.8376], ["O", 0.1433, 0.3253, 0.4407], ["O", 0.3541, 0.3653, 0.3712], ["O", 0.3405, 0.7272, 0.9065], ["O", 0.0947, 0.5284, 0.4995], ["O", 0.5104, 0.342, 0.6662], ["O", 0.7407, 0.3397, 0.5862], ["O", 0.1299, 0.1267, 0.9921], ["B", 0.9118, 0.8757, 0.6078], ["Nb", 0.7927, 0.0749, 0.7926], ["O", 0.1914, 0.2425, 0.5866], ["O", 0.1239, 0.6186, 0.9874], ["O", 0.1719, 0.288, 0.9199], ["O", 0.1377, 0.4169, 0.8267], ["O", 0.7461, 0.0205, 0.9109], ["O", 0.4096, 0.7484, 0.5257], ["O", 0.3558, 0.9179, 0.442], ["B", 0.015, 0.1911, 0.8361], ["O", 0.6209, 0.2813, 0.7167], ["B", 0.3544, 0.2641, 0.5133], ["O", 0.7464, 0.5767, 0.5216], ["O", 0.9954, 0.4571, 0.3936], ["O", 0.7083, 0.5473, 0.4613], ["B", 0.5879, 0.9873, 0.4839], ["O", 0.1369, 0.2205, 0.3797], ["O", 0.3535, 0.2744, 0.6276], ["O", 0.7278, 0.2092, 0.7668], ["O", 0.3922, 0.4694, 0.9016], ["O", 0.8942, 0.1193, 0.4987], ["O", 0.3538, 0.5403, 0.5223], ["O", 0.9467, 0.0457, 0.6875], ["O", 0.1268, 0.2041, 0.8204], ["O", 0.5532, 0.496, 0.501], ["O", 0.7175, 0.8024, 0.7363], ["B", 0.1974, 0.3053, 0.829], ["Nb", 0.007, 0.2936, 0.4085], ["B", 0.6681, 0.539, 0.4955], ["B", 0.2721, 0.8504, 0.4235], ["O", 0.8465, 0.2648, 0.3854], ["B", 0.4297, 0.8724, 0.5252], ["Nb", 0.9964, 0.2648, 0.9183], ["O", 0.3493, 0.1415, 0.521], ["O", 0.6355, 0.5199, 0.5735], ["O", 0.8428, 0.8537, 0.6887], ["O", 0.2797, 0.4489, 0.9654], ["B", 0.1704, 0.2876, 0.4737], ["B", 0.0357, 0.5293, 0.5311], ["O", 0.5535, 0.0097, 0.4499], ["B", 0.8099, 0.4672, 0.9355], ["Nb", 0.3726, 0.6119, 0.8754], ["O", 0.829, 0.0139, 0.9694], ["O", 0.6944, 0.0395, 0.4963], ["Nb", 0.8328, 0.7392, 0.9224], ["O", 0.9917, 0.2452, 0.8673], ["O", 0.8219, 0.0299, 0.4453], ["O", 0.6253, 0.7276, 0.7882], ["Nb", 0.6157, 0.6235, 0.4246], ["O", 0.241, 0.6906, 0.4901], ["O", 0.306, 0.9876, 0.9659], ["O", 0.7061, 0.8319, 0.9421], ["B", 0.9175, 0.9365, 0.6716], ["B", 0.6454, 0.0337, 0.6713], ["O", 0.8785, 0.0367, 0.748], ["B", 0.8327, 0.0471, 0.9348], ["O", 0.0108, 0.6407, 0.5461], ["B", 0.1315, 0.6346, 0.4828], ["B", 0.0522, 0.799, 0.4437], ["O", 0.6219, 0.6181, 0.9883]]}, "definitions": "The barrier for holes is the channel's valence edge less the insulator's, and that for electrons is the insulator's conduction edge less the channel's. By our own rule, the glass's valence edge passes over one filled level for every 20 anions, which in oxides usually puts it 0.2 to 0.7 eV under the highest, and with nitrogen can put it further. Its conduction edge passes over up to as many empty levels that are spread over fewer than ten atoms.", "notes_on_the_results": {"why_null": "Most of this design's stacks have no gap, so charge can cross their interfaces and pin the line-up. The mean barriers are left null, as are those of each stack with no gap."}, "run_times": ["r²SCAN and HSE06 on the channel's crystal in our DFT code (8 atoms): 26 s on 16 vCPUs (Intel Xeon).", "melt, quench and vibrations of the glass with PET-MAD, 6 runs (119 atoms): 2,079 to 3,097 s each on 4 vCPUs (AMD EPYC, Intel Xeon).", "r²SCAN relaxation of the glass in our DFT code, 6 runs (119 atoms): 499 to 1,182 s each on 16 vCPUs (AMD EPYC, Intel Xeon).", "levels of the glass in our DFT code, once with HSE06 and twice with dielectric-dependent PBE0, 6 runs (119 atoms): 272 to 757 s each on 16 vCPUs (AMD EPYC, Intel Xeon).", "melt and quench of the insulator on the channel with PET-MAD, 10 runs (239 atoms): 668 to 5,794 s each on 16 vCPUs (AMD EPYC, Intel Xeon).", "r²SCAN relaxation of the stack in our DFT code, 10 runs (239 atoms): 198 to 500 s each on 16 vCPUs (AMD EPYC, Intel Xeon)."]}